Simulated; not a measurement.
{"formula": "Gd7Pd3", "space_group": "P6_3mc", "property": "magnetic ground state among collinear orders", "method": {"name": "r²SCAN", "program": "dft", "known_error": "On compounds whose moments are Gd's in our tests, it told rightly whether a magnet has a net moment or is an antiferromagnet in 74 of 88, and gave a net moment to 14 of the 68 antiferromagnets. Its competing phases and elements may have used any of our builds. Put on one zero, their energies agreed within 0.13 meV per atom in nine of ten, but about one magnetic run in fifty ended in another state."}, "notes": ["The moments are spins alone, and a site's is that within a sphere whose radius is about 0.4 of its atom's shortest bond.", "A label such as Gd1 counts that element's sites, in the structure's order.", "The polarisation is averaged over about 0.1 eV.", "r²SCAN can choose the wrong magnetic order in a metal."], "caution": "Some of these results are doubtful; see the notes after them.", "structure": {"cell": {"a": 10.028, "c": 6.357}, "sites": [["Gd", "2b", "1/3", "2/3", 0], ["Gd", "6c", 0.1283, 0.8717, 0.1899], ["Gd", "6c", 0.4602, 0.5398, 0.5024], ["Pd", "6c", 0.1885, 0.8115, 0.7605]], "relaxed_in": "r²SCAN", "starting_structure": "a measured one from the Crystallography Open Database"}, "values": {"magnetic_order": "ferromagnetic", "kind_of_order_is_decided_in_this_method": true, "net_moment_μB_per_formula_unit": 55.07, "magnetisation_T": 2.32, "site_moments_μB": {"Gd1": 7.3, "Gd2": 7.22, "Gd3": 7.32}, "spin_polarisation_at_fermi_level_percent": 20, "list_of_orders": [{"order": "parallel spins", "energy_meV_per_magnetic_atom": 0}, {"order": "spins opposed in none of the Gd3–Gd3 pairs at 3.47 Å, 1/6 of the Gd1–Gd3 pairs at 3.59 Å and 1/6 of the Gd2–Gd3 pairs at 3.69 Å", "energy_meV_per_magnetic_atom": 16.5}, {"order": "spins opposed in none of the Gd3–Gd3 pairs at 3.47 Å, all of the Gd1–Gd3 pairs at 3.59 Å and none of the Gd2–Gd3 pairs at 3.69 Å", "energy_meV_per_magnetic_atom": 34}, {"order": "spins opposed in all of the Gd3–Gd3 pairs at 3.47 Å, all of the Gd1–Gd3 pairs at 3.59 Å and none of the Gd2–Gd3 pairs at 3.69 Å", "energy_meV_per_magnetic_atom": 48}]}, "measured": ["The measured magnetic order is ferromagnetic, from magnetisation against temperature (Huo et al., International Journal of Materials Research, 2018).", "A real order can be non-collinear, or repeat over a longer distance than any of the few arrangements that are calculated."], "ground_state": {"method": "r²SCAN", "program": "dft", "energy_above_hull_meV_per_atom": 0}, "notes_on_the_results": {"notes": ["By their coarse meshes of k-points, the list's energies can be several meV off.", "This is the lowest state found from ten collinear starts. The list's distances and energies, per Gd, are from rougher runs with fewer k-points, on the structure relaxed from parallel spins. With the two compared states relaxed and with the full k-points, the best other state lies 13.9 meV per Gd higher. The list leaves out further states, from +56 up."]}}